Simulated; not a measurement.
{"formula": "Nd4N2Te3", "space_group": "Pnma", "property": "band gap under pressure", "method": {"name": "r²SCAN+rVV10, from cells of slightly less and more volume with the shape and atoms relaxed, at 0 K", "program": "our DFT code", "known_error": "In our tests of r²SCAN on nine mostly stiff crystals without moments, the gap's dE/d ln V was on average 1.0 eV from the measured one and its dE/dP 7 meV per GPa, though a soft crystal's error per GPa can be many times that; none of those tests used our PAW files with 4f in the core."}, "notes": ["With 4f held in the core, the band edges are those of the other electrons, and the real crystal may have a 4f level between them.", "The slopes leave out spin–orbit coupling, which can change them.", "The remaining notes are on the crystal's structure and ground state.", "Nd is calculated as trivalent, with its 4f electrons held in the core, so their moment and levels are left out. Its PAW file is pslibrary's, regenerated with an added f projector that was set by agreement with VASP.", "Without spin–orbit coupling, a narrow gap in r²SCAN+rVV10 of a compound of Sb, Te, Hg or Tl can be too wide as well as too narrow.", "The ground state's values with spin–orbit coupling are our DFT code's without it, plus the changes that VASP finds in r²SCAN, since our DFT code can't add it with our PAW files that hold 4f electrons in the core."], "caution": "The crystal's structure or ground state is in some doubt; see the notes after the results.", "structure": {"cell": {"a": 7.368, "b": 11.729, "c": 11.341}, "sites": [["Nd", "4c", 0.0916, 0.25, 0.1592], ["Nd", "4c", 0.2281, 0.25, 0.5308], ["Nd", "8d", 0.1462, 0.0496, 0.89], ["N", "8d", 0.0532, 0.622, 0.9674], ["Te", "4c", 0.4158, 0.25, 0.775], ["Te", "8d", 0.0657, 0.5792, 0.6357]], "relaxed_in": "r²SCAN+rVV10", "starting_structure": "a calculated one from the Materials Project"}, "values": {"gap_slope_with_pressure_meV_per_GPa": -42.7, "gap_slope_with_log_volume_eV": 2.42, "least_direct_gap_slope_with_log_volume_eV": 3.2, "hydrostatic_bulk_modulus_GPa": 56.8}, "ground_state": {"method": "r²SCAN+rVV10", "program": "our DFT code", "energy_above_hull_meV_per_atom": 0, "band_gap_eV": 0.98, "band_gap_with_spin_orbit_eV": 0.95, "magnetic_order_without_4f_moments": "none"}, "notes_on_the_results": {"notes": ["With 2% less and more volume (steps of 0.02 in ln V), and the shape and atoms relaxed, the pressure changes by +1.19 and −1.08 GPa, which is a bulk modulus of 56.8 GPa. Each 1% of volume changes a by 0.34%, b by 0.36% and c by 0.30%.", "The r²SCAN+rVV10 gap changes by −47 meV when squeezed and by +50 meV when stretched, so dE/d ln V is 2.42 eV and dE/dP is −42.7 meV per GPa.", "The least direct gap changes by −62 meV when squeezed and by +66 meV when stretched, so its dE/d ln V is 3.20 eV and its dE/dP is −56.3 meV per GPa.", "The remaining notes are on the crystal's structure and ground state.", "Learned potentials relaxed some other structures of this formula and put them higher, and DFT didn't calculate them, so one may still be lower."]}, "run_times": {"this_property": ["Our DFT code, r²SCAN+rVV10 relaxation in a fixed cell, 6 runs (36 atoms, 54 k-points): from 61 s (3 steps) to 1.7 min (5 steps) on 16 vCPUs (Intel Xeon), summing to 8.7 min.", "Our DFT code, r²SCAN+rVV10 single point with band energies, 3 runs (36 atoms, bands at 20 k-points): from 25 s (12 k-points) to 30 s (24 k-points) on 16 vCPUs (Intel Xeon), summing to 82 s.", "Together these used 2.7 vCPU-hours."]}}